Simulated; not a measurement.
{"formula": "Nb2Pd3S8", "space_group": "Pbam", "property": "refractive index and optical absorption", "method": {"name": "r²SCAN by independent particles, moved to HSE06's gap, without excitons, local fields, phonons or spin–orbit coupling", "program": "dft", "known_error": "In our tests on 54 crystals with direct gaps over 1.2 eV, it missed the refractive index measured below the gap by 3% on average, while Abbe numbers were about a quarter too high, and absorption near the edge was often only half the measured."}, "notes": ["The onsets share the error of HSE06's gap. In our tests on nine compounds of Pd, Pt or Ir without moments, none an oxide, fluoride or chloride, HSE06 missed the measured gap by 0.3 eV on average, either way.", "Coordinates of k are in the reciprocal axes of the conventional cell."], "values": {"refractive_index_at_long_wavelengths": 3.42, "electronic_permittivity": 11.7, "refractive_index_at_589_nm": 3.99, "refractive_index_at_589_nm_by_polarisation": {"along a": 3.95, "along b": 3.69, "along c": 4.34}, "birefringence_at_long_wavelengths": 0.192, "birefringence_at_589_nm": 0.65, "abbe_number": null, "onset_of_direct_absorption_at_1_per_μm_eV": 1.36, "onset_above_band_gap_eV": 0.12, "onset_of_direct_absorption_at_10_per_μm_eV": 1.7, "direct_absorption_at_589_nm_per_μm": 28, "efficiency_of_an_ideal_solar_cell_0.5_μm_thick_by_direct_absorption_percent": 29.4}, "structure": {"cell": {"a": 10.626, "b": 14.711, "c": 3.462}, "sites": [["Pd", "2a", 0, 0, 0], ["Pd", "4g", 0.1389, 0.2751, 0], ["Nb", "4h", 0.1984, 0.8779, 0.5], ["S", "4g", 0.033, 0.8434, 0], ["S", "4g", 0.2204, -0.0008, 0], ["S", "4h", 0.0722, 0.373, 0.5], ["S", "4h", 0.2354, 0.7146, 0.5]], "relaxed_in": "r²SCAN", "starting_structure": "a calculated one from the Open Quantum Materials Database"}, "ground_state": {"method": "r²SCAN", "program": "dft", "energy_above_hull_meV_per_atom": 0, "magnetic_order": "none"}, "notes_on_the_results": {"notes": ["Every transition is moved up by 0.40 eV, which makes the least direct gap 1.36 eV, as in HSE06. The band gap in HSE06 is 1.24 eV, and without phonons nothing is absorbed between the two.", "The transition across r²SCAN's least direct gap, at a point near k = (0.08, 0, 0), is weak: its Kane energy 2|p|²/m is 0.48 eV, as a mean over polarisations (1.4 along a, 0.00 along b and 0.00 along c). The first transition at that point whose mean Kane energy is 1 eV or more lies 1.70 eV higher.", "Some polarisation reaches 1 per μm at 1.36 eV, and at 1.68 eV all of them do, a spread of 0.31 eV. By axis, it is first reached at 1.36 eV along a, 1.39 eV along b and 1.68 eV along c.", "Up to 8 eV, the mean ε₂, smoothed by 0.1 eV, has peaks of 12 at 3.2 eV and 6.3 at 6.6 eV.", "Light of 589 nm lies above the direct gap, so the index there is the real part of a complex one, which we haven't tested and which can change fast with the wavelength. The mean index doesn't rise from 656 nm to 486, where it is 3.88 and 3.64, so it has no Abbe number.", "Sunlight (AM1.5G) offers 37.8 mA/cm² above the band gap of 1.24 eV, of which a film 500 nm thick on a mirror, with no reflection at its front, absorbs 33.7 by direct transitions. With only the radiative loss of a perfect absorber with that gap, a film's efficiency would be 29.4%.", "The remaining notes are on the crystal's structure and ground state.", "At its size, the gap in r²SCAN is typically 20 to 40% too narrow, by our tests, and can be under half the real one."]}, "run_times": {"this_property": ["HSE06 single point with band energies (26 atoms, 32 k-points, bands at 8 k-points): 46 s on 32 vCPUs (AMD EPYC).", "HSE06 single point (26 atoms, 32 k-points): 35 s on 32 vCPUs (AMD EPYC).", "r²SCAN single point with independent-particle optics (26 atoms, 60 k-points, 30-point k-mesh for the optics, 281 bands, k·p interpolation between the k-points): 3.7 min on 4 vCPUs (AMD EPYC).", "r²SCAN single point with independent-particle optics (26 atoms, 60 k-points, 1 k-point for the optics, 87 empty bands): 16 s on 16 vCPUs (AMD EPYC).", "Together these used 62 vCPU-minutes."]}}